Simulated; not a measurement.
{"formula": "Ca3HgI8", "space_group": "R-3m", "property": "orbital make-up of the electronic states", "method": {"name": "r²SCAN+rVV10, with Löwdin's projections of the states", "program": "our DFT code", "known_error": "In our tests on 61 crystals, our DFT code and VASP agreed within 0.05 eV on a centre and 1 point on a share nine times in ten, but another choice of orbitals often changes a share by 10 to 60% of itself, and typically moves a centre by 0.1 eV, or by 0.3 for an early metal's d and 0.7 for a metal's p."}, "notes": ["Our DFT code projects the states on free atoms' orbitals, made orthogonal by Löwdin's method, and our own script averages over energy, so counts and shares are approximate.", "A shell's centre is the mean energy of the middle 80% of its filled states, over all its element's atoms, and its marks are the means around their 10% and 90% points. Its count includes its share of the bonds, so a formally empty shell has one too.", "Energies are from the valence-band top, and states are counted down to −17 eV. A shell may have gaps between its marks, so its centre is a mean and needn't be a level. Weight in a distant band can pull a mark far out, and the centre too.", "The shares of the highest filled and the lowest empty state are means over any states that are degenerate with them. Those within 0.3 eV can differ, since a flatter band nearby can outweigh that state.", "The empty d shell of Ca is projected on for the shares, and not for the counts.", "The d shell of Ca is wide enough to take in part of the neighbours' states, so its weight in the filled states can be too high.", "These states are calculated without spin–orbit coupling, which would split Hg 5d and I 5p.", "The remaining notes are on the crystal's structure and ground state.", "The gap of a halide in r²SCAN+rVV10 is typically 25 to 35% too narrow, by our tests.", "With spin–orbit coupling a gap in r²SCAN+rVV10 is usually too narrow, so it needn't be nearer the real one than the gap without."], "caution": "Some of these results are doubtful; see the notes after them.", "values": {"filled_shells": {"Hg 5d": {"electrons_per_atom": 10.0, "centre_eV": -5.88, "lower_mark_eV": -6.0, "upper_mark_eV": -5.6}, "I 5p": {"electrons_per_atom": 5.6, "centre_eV": -1.38, "lower_mark_eV": -2.5, "upper_mark_eV": -0.5}}, "shares_within_0.3_eV_of_the_valence_band_top_percent": {"I 5p": 94, "Hg 5d": 4, "Ca 3d": 1, "the rest": 1}, "shares_within_0.3_eV_of_the_conduction_band_bottom_percent": {"I 5p": 34, "Ca 3d": 9, "the rest": 57}, "shares_of_the_highest_filled_state_percent": {"I 5p": 94, "Hg 5d": 5}, "shares_of_the_lowest_empty_state_percent": {"I 5p": 30, "Ca 3d": 10, "the rest": 60}}, "structure": {"cell": {"a": 8.833, "c": 20.997}, "sites": [["Ca", "9d", 0.5, 0, 0.5], ["Hg", "3b", 0, 0, 0.5], ["I", "6c", 0, 0, 0.2516], ["I", "18h", 0.1629, 0.8371, 0.5844]], "relaxed_in": "r²SCAN+rVV10", "starting_structure": "a calculated one from the Alexandria database"}, "ground_state": {"method": "r²SCAN+rVV10", "program": "our DFT code", "energy_above_hull_meV_per_atom": 23, "magnetic_order": "none"}, "notes_on_the_results": {"notes": ["The rest of the states lies in shells that aren't named, such as most elements' outer s, or in no orbital, as between the atoms. At the conduction-band bottom it is so large that the named shells are a poor description. Most metals' empty p shells aren't projected on, so their neighbours' counts and shares take in part of that weight.", "The remaining notes are on the crystal's structure and ground state.", "The crystal's relaxation began in space group C2/m with 12 atoms in the primitive cell, and ended within 0.03 Å of the higher symmetry of space group R-3m."]}, "run_times": {"this_property": ["Our DFT code, r²SCAN+rVV10 single point with density of states, 2 runs (12 atoms, 4×4×4 k-mesh, 8×8×8 k-mesh for the density of states): 70 s to 2.0 min each on 16 vCPUs (Intel Xeon).", "Of these, the runs added for the analysis of the shells (methods run: r²SCAN+rVV10) used 32 vCPU-minutes.", "Of these, the runs added for the analysis of the band edges (methods run: r²SCAN+rVV10) used 19 vCPU-minutes.", "A calculation may also rest on runs that weren't added for it."]}}